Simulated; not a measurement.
{"formula": "LaTaN3", "space_group": "C2/m", "property": "magnetic ground state among collinear orders", "method": {"name": "r²SCAN", "program": "dft", "known_error": "On metals with no moment on V to Ni or in an f shell in our tests, it told rightly whether a magnet has a net moment or is an antiferromagnet in 4 of 7, gave moments to 7 of 18 that have no magnetic order, and made weak magnets' moments several times too large. Its competing phases and elements may have used any of our builds. Put on one zero, their energies agreed within 0.13 meV per atom in nine of ten, but about one magnetic run in fifty ended in another state."}, "notes": ["The moments are spins alone, and a site's is that within a sphere whose radius is about 0.4 of its atom's shortest bond.", "A label such as N1 counts that element's sites, in the structure's order.", "The values leave out spin–orbit coupling."], "caution": "Some of these results are doubtful; see the notes after them.", "structure": {"cell": {"a": 19.616, "b": 4.357, "c": 3.777, "beta": 94.91}, "sites": [["La", "4i", 0.1024, 0, 0.4371], ["Ta", "4i", 0.2992, 0, 0.0216], ["N", "4i", 0.0205, 0, 0.8819], ["N", "4i", 0.1971, 0, 0.9775], ["N", "4i", 0.3387, 0, 0.5387]], "relaxed_in": "r²SCAN", "starting_structure": "a calculated one from the Alexandria database"}, "values": {"magnetic_order": "antiferromagnetic", "kind_of_order_is_decided_in_this_method": false, "net_moment_μB_per_formula_unit": 0.0, "site_moments_μB": {"La": [0.01, -0.01], "N1": [0.1, -0.1]}, "list_of_orders": [{"order": "parallel spins", "energy_meV_per_magnetic_atom": 0}, {"order": "the ground state's order (spins opposed in all of the N1–N1 pairs at 2.93 Å and half at 9.24 Å)", "energy_meV_per_magnetic_atom": 0.4}, {"order": "spins opposed in none of the N1–N1 pairs at 2.93 Å and all at 9.24 Å", "energy_meV_per_magnetic_atom": 4.7}]}, "ground_state": {"method": "r²SCAN", "program": "dft", "energy_above_hull_meV_per_atom": 128}, "notes_on_the_results": {"notes": ["By their coarse meshes of k-points, the list's energies can be several meV off.", "Another structure of this formula, one from the Materials Project in space group P2_1/c, lies 69 meV per atom below the crystal.", "The magnetic order is undecided, since the lowest states are too close to rank with confidence. The values are for one of them. Spins are parallel out to 1.25 Å, and opposed in all of the N1–N1 pairs at 2.93 Å and in all at 3.78 Å. Each spin is spread over several atoms or lies between them. The spin density's absolute value adds up to 0.34 μB per formula unit, and the moments within atomic spheres, without their signs, to 0.12. The state that counts as parallel spins has a net moment of 0.24 μB per formula unit. DFT often gives a metal weak moments that the real one lacks, so this one's may not be real.", "This is the lowest state found from 16 collinear starts. The list's distances and energies, per magnetic atom, are from rougher runs with fewer k-points, on the structure relaxed from parallel spins. With the two compared states relaxed and with the full k-points, this state lies 8.1 meV per magnetic atom below parallel spins. The list leaves out the starts that lost their opposed spins, or that were compared only on other k-points. The atoms that count as magnetic here are 1/3 of the N."]}}